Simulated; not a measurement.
{"formula": "LaCuSn", "space_group": "P6_3/mmc", "property": "band gap", "method": {"name": "HSE06, without phonons or spin–orbit coupling", "program": "dft", "known_error": "In our tests HSE06 closed several narrow gaps, of up to 0.3 eV, and an optical one of 0.75 eV. A zero can also be false where the real crystal has a lower symmetry."}, "caution": "The crystal's structure or ground state is in some doubt; see the notes after the results.", "values": {"band_gap_eV": 0.0, "band_gap_with_spin_orbit_eV": null}, "structure": {"cell": {"a": 4.559, "c": 8.391}, "sites": [["La", "2a", 0, 0, 0], ["Cu", "2c", "1/3", "2/3", 0.25], ["Sn", "2d", "1/3", "2/3", 0.75]], "relaxed_in": "r²SCAN", "starting_structure": "a calculated one from the Materials Project"}, "ground_state": {"method": "r²SCAN", "program": "dft", "energy_above_hull_meV_per_atom": 0, "band_gap_eV": 0.0, "band_gap_with_spin_orbit_eV": 0.0, "magnetic_order": "none"}, "notes_on_the_results": {"notes": ["HSE06 with spin–orbit coupling wasn't run, since so plain a metal would have no gap with it either.", "The remaining notes are on the crystal's structure and ground state.", "Learned potentials relaxed some other structures of this formula and put them higher, and DFT didn't calculate them, so one may still be lower."]}, "run_times": {"this_property": ["HSE06 single point with band energies (6 atoms, 144 k-points, bands at 1 k-point): 30 s on 16 vCPUs (AMD EPYC)."]}}